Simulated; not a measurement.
{"formula": "Na2PtSe2", "space_group": "Cmc2_1", "property": "point defect", "of": {"defect": "interstitial Na"}, "method": {"name": "r²SCAN supercell at one k-point, searched from several starting structures in PBEsol, corrected for its size, and set against HSE06's band edges", "program": "VASP 6.6.1, with our DFT code for the band edges and the permittivity, and pydefect 0.10.1 for the correction"}, "notes": ["Charges from +1 to −1 were calculated, in a supercell of 50 atoms whose images lie 10.7 Å apart. There, at one mean-value k-point, away from Γ, VASP relaxed six defect structures with PBEsol, and then, with r²SCAN, the best at each charge that the defect held. A relaxation stops, often at its first step in the second functional, once it is predicted to gain under 4 meV more in the first or 8 meV in the second, and that gain is counted. One that runs out of steps may have up to 50 meV left. The size correction (after Kumagai and Oba) uses a static permittivity of 7.9 to 16.2 by axis.", "This method can miss carriers that trap themselves on low-spin Co in its oxides, so it may miss one on Pt here, and a shallow level may in truth be deep.", "Only its likeliest places were calculated, so a lower one may have been missed. Only the nearest neighbours are listed, so longer bonds may be left out.", "The remaining notes are on the crystal's structure and ground state.", "The gap in r²SCAN is typically 20 to 30% too narrow, by our tests."], "values": {"host_band_gap_eV": 1.83, "stable_charges": [1, 0], "transition_levels": [{"charges": "+1/0", "above_valence_band_eV": 1.76, "below_conduction_band_eV": 0.06, "kind": "shallow donor"}], "formation_energy_with_fermi_level_at_valence_band_top_eV": {"+1": 0.46, "0": 2.23}, "formation_energy_with_fermi_level_in_mid_gap_eV": 1.38, "growth_for_these_energies": {"favours_the_defect": "most", "chemical_potentials_from_elements_at_0_K_eV": {"Na": -1.38}, "in_equilibrium_with": ["elemental Pt", "solid Na₂Se from the Materials Project"]}, "opposite_growth": {"chemical_potentials_from_elements_at_0_K_eV": {"Na": -1.73}, "in_equilibrium_with": ["solid PtSe₂ from the Materials Project"], "adds_to_formation_energy_eV": 0.35}}, "structure": {"cell": {"a": 3.709, "b": 10.748, "c": 11.309}, "sites": [["Na", "4a", 0, 0.0618, 0], ["Na", "4a", 0, 0.3253, 0.2287], ["Pt", "4a", 0, 0.3632, 0.882], ["Se", "4a", 0, 0.0511, 0.2611], ["Se", "4a", 0, 0.2225, 0.503]], "relaxed_in": "r²SCAN", "starting_structure": "a calculated one from the Materials Project"}, "ground_state": {"method": "r²SCAN", "program": "our DFT code", "energy_above_hull_meV_per_atom": 0, "magnetic_order": "none"}, "notes_on_the_results": {"notes": ["Aligned by the mean electrostatic potential, HSE06's valence-band top lies 0.44 eV below r²SCAN's, and its conduction-band bottom 0.26 eV above r²SCAN's, whose gap is 1.13 eV with the supercell's settings. These values leave out spin–orbit coupling, which narrows the ground state's gap by 0.02 eV. Unless it is said below, a deep level stays put while those edges move, so its depth changes by that edge's shift.", "The level (+1/0) is shallow: no deeper state of its electron was found by a search that began in PBEsol, and a hydrogen-like model with a calculated band mass of 0.6 free-electron masses binds it by roughly 0.062 eV.", "At a charge of +1, it has 3 Na at 2.72 to 2.98 Å, 5 Se at 2.76 to 3.18 Å and 1 Pt at 2.87 Å.", "From its element at 0 K, whatever else that would form, it costs 1.38 eV less.", "The remaining notes are on the crystal's structure and ground state.", "An estimate puts this formula's other structure higher. It rests on a stored DFT result in our DFT code's r²SCAN+rVV10, shifted by a fit to the scale of our DFT code's r²SCAN. Only the shift depends on a structure that a learned potential relaxed."], "on_the_method": {"known_error": "This sort of defect wasn't checked systematically, but donors' levels deeper than 0.1 eV were 0.4 eV from measured ones on average, and anion vacancies' 0.6 eV; formation energies were 0.5 eV off for Schottky and Frenkel pairs, nearly all in halides, and a like calculation of neutral oxygen vacancies was 0.8 eV off."}}, "run_times": {"this_property": ["Our DFT code, r²SCAN single point (10 atoms, 48 k-points): 9 s on 4 vCPUs (AMD EPYC).", "Our DFT code, HSE06 single point with band energies (10 atoms, 96 k-points, bands at 4 k-points): 2.0 min on 16 vCPUs (AMD EPYC).", "Our DFT code, r²SCAN single point with band energies (10 atoms, 96 k-points, bands at 4 k-points): 14 s on 4 vCPUs (AMD EPYC).", "Our DFT code, r²SCAN DFPT Γ-point phonons, permittivity and Born charges with their ground state (10 atoms, 80 k-points, further k-points of its own for the field's response): 51 s on 16 vCPUs (AMD EPYC).", "pydefect, finite-size charge corrections, 6 runs: 2 to 3 s each on 4 vCPUs (Intel Xeon), summing to 13 s.", "Its runs, timed or not, include those on the perfect crystal, and any on an element, but not those behind its hull of competing phases."]}}